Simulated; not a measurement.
{"formula": "Ba6PtAu", "space_group": "P-31c", "property": "orbital make-up of the electronic states", "method": {"name": "r²SCAN, with Löwdin's projections of the states", "program": "our DFT code", "known_error": "In our tests on 61 crystals, our DFT code and VASP agreed within 0.05 eV on a centre and 1 point on a share nine times in ten, but another choice of orbitals often changes a share by 10 to 60% of itself, and typically moves a centre by 0.1 eV, or by 0.3 for an early metal's d and 0.7 for a metal's p."}, "notes": ["Our DFT code projects the states on free atoms' orbitals, made orthogonal by Löwdin's method, and our own script averages over energy, so counts and shares are approximate.", "The values leave out spin–orbit coupling."], "caution": "Some of these results are doubtful; see the notes after them.", "values": {"filled_shells": null, "shares_at_the_fermi_level_percent": null}, "structure": {"cell": {"a": 7.953, "c": 15.173}, "sites": [["Ba", "12i", 0.0059, 0.3246, 0.1213], ["Pt", "2b", 0, 0, 0], ["Au", "2c", "1/3", "2/3", 0.25]], "relaxed_in": "r²SCAN", "starting_structure": "a calculated one from the Alexandria database"}, "ground_state": {"method": "r²SCAN", "program": "our DFT code", "energy_above_hull_meV_per_atom": 7, "magnetic_order": "ferromagnetic"}, "notes_on_the_results": {"notes": ["A run for this analysis departs from the ground state's: a moment differs by 0.50 μB. So one of the two isn't converged, or they are in different states. For that reason its figures, which follow, don't count as the crystal's values. Filled states per atom, of the shells that this analysis covers, with their centre, and in brackets their mean energies around the 10% and the 90% mark: Ba 5p, 6.0 electrons at −14.56 eV (−14.73 to −14.43); Pt 5d, 9.5 electrons at −3.07 eV (−3.15 to −2.96); Au 5d, 9.8 electrons at −4.79 eV (−4.83 to −4.75). Energies are from the Fermi level, and states are counted down to −12 eV, or −17 for Ba 5p. A shell may have gaps between its marks, and a little weight in a distant band can pull either one far out.", "A run for this analysis departs from the ground state's: a moment differs by 0.50 μB. So one of the two isn't converged, or they are in different states. For that reason its figures, which follow, don't count as the crystal's values. States at the Fermi level, per eV and per atom of each element: Ba 5d 0.702, Pt 5d 0.044 and Au 5d 0.024. So the states there are 77% Ba 5d, 1% Pt 5d and 22% in other orbitals. The d shell of Ba is wide enough to take in part of its neighbours' states, so its share can be too high. All the states, of both spins, per eV and atom: 0.684 at the Fermi level. Below it they average 0.848 over 0.3 eV and 0.752 over 1.5 eV, and above it 0.895 and 1.600. Within 1.5 eV of the Fermi level, and averaged over about 0.1 eV, that density is highest (2.45) at +0.85 eV. Unaveraged, it is under 0.002, as in a gap or a very light band, from about −2.88 to −1.48 eV.", "The remaining notes are on the crystal's structure and ground state.", "DFT often gives a metal weak moments that the real one lacks, so this one's may not be real."]}, "run_times": {"this_property": ["Our DFT code, r²SCAN single point with density of states, 4 runs (16 atoms, 500-point k-mesh for the density of states, spin-polarised): from 2.9 min to 3.5 min (both of those: 75 k-points) on 16 vCPUs, summing to 13 min.", "Of these, the runs added for the analysis of the shells (methods run: r²SCAN) used 1.7 vCPU-hours.", "Of these, the runs added for the analysis of the Fermi level (methods run: r²SCAN) used 1.8 vCPU-hours.", "A calculation may also rest on runs that weren't added for it."]}}